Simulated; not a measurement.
{"formula": "BiCrO4", "space_group": "Cmmm", "property": "magnetic ground state among collinear orders", "method": {"name": "r²SCAN+U (U = 1 eV on Cr)", "program": "dft", "known_error": "On oxides and halides with a U in our tests, it told rightly whether a magnet has a net moment or is an antiferromagnet in 158 of 184, missed measured ordered moments by 0.3 μB on average, and gave an order to 10 of 11 that really have none. Its competing phases and elements may have used any of our builds. Put on one zero, their energies agreed within 0.13 meV per atom in nine of ten, but about one magnetic run in fifty ended in another state."}, "notes": ["The moments are spins alone, and a site's is that within a sphere whose radius is about 0.4 of its atom's shortest bond.", "The values with spin–orbit coupling rest on a further run, with no atom moved and the spins started along c. All the others leave it out.", "In our tests on oxides, the gap in r²SCAN with a U missed measured ones by 0.5 eV on average, and was about as often too wide as too narrow."], "caution": "Some of these results are doubtful; see the notes after them.", "values": {"magnetic_order": "antiferromagnetic", "kind_of_order_is_decided_in_this_method": true, "net_moment_μB_per_formula_unit": 0.0, "site_moments_μB": {"Cr": [2.41, -2.41]}, "with_spin_orbit": {"sizes_of_spin_moments_μB": {"Cr": 2.41}}, "without_it_on_the_same_k_points": {"sizes_of_spin_moments_μB": {"Cr": 2.41}}, "list_of_orders": [{"order": "the ground state's order (spins opposed in none of the Cr–Cr pairs at 3.23 Å and half at 4.68 Å)", "energy_meV_per_magnetic_atom": -7.3}, {"order": "spins opposed in none of the Cr–Cr pairs at 3.23 Å and all at 4.68 Å", "energy_meV_per_magnetic_atom": -6.0}, {"order": "spins opposed in half of the Cr–Cr pairs at 3.23 Å and none at 4.68 Å", "energy_meV_per_magnetic_atom": -1.9}, {"order": "parallel spins", "energy_meV_per_magnetic_atom": 0}, {"order": "spins opposed in all of the Cr–Cr pairs at 3.23 Å and none at 4.68 Å", "energy_meV_per_magnetic_atom": 0.6}]}, "structure": {"cell": {"a": 6.545, "b": 6.675, "c": 3.232}, "sites": [["Bi", "2a", 0, 0, 0], ["Cr", "2c", 0.5, 0, 0.5], ["O", "4g", 0.3169, 0, 0], ["O", "4j", 0, 0.2044, 0.5]], "relaxed_in": "r²SCAN+U (U = 1 eV on Cr)", "starting_structure": "a calculated one from the Open Quantum Materials Database"}, "ground_state": {"method": "r²SCAN+U", "program": "dft", "energy_above_hull_meV_per_atom": 145}, "notes_on_the_results": {"notes": ["By their coarse meshes of k-points, the list's energies can be several meV off.", "Another structure of this formula, one built by analogy with a form of BiVO₄, in space group I4_1/a, lies 83 meV per atom below the crystal.", "Spins are parallel out to 3.23 Å, and opposed in half of the Cr–Cr pairs at 4.67 Å and in half at 5.68 Å. The spins form alternating (110) layers, 4.7 Å apart.", "This is the lowest state found from nine collinear starts. The list's distances and energies, per Cr, are from rougher runs with fewer k-points, on the structure relaxed from parallel spins. With the two compared states relaxed and with the full k-points, this state lies 8.0 meV per Cr below parallel spins. The list leaves out further states, from +0.4 up.", "In its magnetic order, a distortion shifts atoms by up to 0.01 Å, which is averaged out in the structure that is given.", "The electrons with a U may settle in several states, and this is the lowest that a search found in this cell."]}}